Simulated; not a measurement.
{"series": "A molecule breaks one of a surface atom's bonds (the etchant: HBr; the proton's relay: none; the surface: Ge(110), with one H on each top Ge atom; the site: 1; the bond: to *GeH (a chain bond); the atom's bonds to the solid: 3)", "what_changes": "the atom's end groups", "about": "These values are gathered from the members' own records, and the series may have further members that aren't given here. A pair of members is compared in the methods that have both. The methods disagree on it if two put it in opposite orders, each by more than any stated margin, and it's otherwise too close to tell if one is within that margin. Signs are counted likewise. A percentage is null where the mean size is within the margin. Agreement between methods doesn't show that they're right.", "quantities": [{"quantity": "the adsorption energy, in eV", "methods_and_checks": [{"for": ["Br"], "about": "Plane-wave PAW DFT on slabs in VASP 6.6.1, with no zero-point terms. A learned potential proposed the structures, r²SCAN+rVV10 converged them, and any other method is a single point on those. Where 17 saddles from the same search were set against experiments, mostly for small molecules on silicon and metals, r²SCAN+rVV10's energy from the gas was off by 0.38 eV on average (70% of their mean size), and too low in 16. Against seven measured activation energies of eliminations from silanes, halodisilanes and germanes in the gas, r²SCAN+rVV10 with zero-point terms was off by 0.18 eV on average (8%), and missed our mark on the changes between like reactions (0.28 eV off, or about 100% of their mean size). On those molecules ωB97M-V (7%) and CCSD(T) (5%) met our marks. The highest step of one atom's removal didn't predict the measured activation energies of eight whole etches of Si and SiO₂, and missed our mark. Three of those, all by halogens or their atoms, had a stage for which no path to a stable product was found, and the other five were off by 0.8 eV on average (about 80%). These checks, and any counts of repeated searches, are from calculations in our DFT code, another code. The quickest 26 of 28 steps that were searched afresh in both codes had the same sort of outcome, though in one a search found only a part of the path. Their r²SCAN+rVV10 barriers and other energies differed by a mean 0.018 eV (under 2%), and by at most 0.05 eV but for two reaction energies (0.13 and 0.28 eV), whose searches probably found different products. The other 2 weren't compared. RPBE has no dispersion term, so can put a state that dispersion binds, as it does a large adsorbed molecule, far too high. The methods' agreement is therefore also counted without it."}, {"for": ["H"], "about": "Plane-wave PAW DFT on slabs in VASP 6.6.1, with no zero-point terms. A learned potential proposed the structures, r²SCAN+rVV10 converged them, and any other method is a single point on those. Where 17 saddles from the same search were set against experiments, mostly for small molecules on silicon and metals, r²SCAN+rVV10's energy from the gas was off by 0.38 eV on average (70% of their mean size), and too low in 16. Against seven measured activation energies of eliminations from silanes, halodisilanes and germanes in the gas, r²SCAN+rVV10 with zero-point terms was off by 0.18 eV on average (8%), and missed our mark on the changes between like reactions (0.28 eV off, or about 100% of their mean size). On those molecules ωB97M-V (7%) and CCSD(T) (5%) met our marks. The highest step of one atom's removal didn't predict the measured activation energies of eight whole etches of Si and SiO₂, and missed our mark. Three of those, all by halogens or their atoms, had a stage for which no path to a stable product was found, and the other five were off by 0.8 eV on average (about 80%). These checks, and any counts of repeated searches, are from calculations in our DFT code, another code. The quickest 26 of 28 steps that were searched afresh in both codes had the same sort of outcome, though in one a search found only a part of the path. Their r²SCAN+rVV10 barriers and other energies differed by a mean 0.018 eV (under 2%), and by at most 0.05 eV but for two reaction energies (0.13 and 0.28 eV), whose searches probably found different products. The other 2 weren't compared. RPBE has no dispersion term, so can put a state that dispersion binds, as it does a large adsorbed molecule, far too high. The methods' agreement is therefore also counted without it. A value “on a cluster” is a hybrid's on the slab, corrected to the named method on a cluster that is cut from it, and so isn't independent of that hybrid's."}], "members": [{"member": "Br", "r²SCAN+rVV10": -0.25, "HSE06-D3(BJ)": -0.3, "rev-vdW-DF2": -0.26, "RPBE": -0.02}, {"member": "H", "r²SCAN+rVV10": -0.16, "HSE06-D3(BJ)": -0.21, "rev-vdW-DF2": -0.17, "RPBE": 0.04, "ωB97M-V on a cluster": -0.16}], "agreement": {"margin": 0.03, "all methods but RPBE and ωB97M-V on a cluster": {"on_each_member's_sign": {"agree": 2, "disagree": 0}, "on_each_pair's_order": {"agree": 1, "disagree": 0}}, "all methods": {"on_each_member's_sign": {"agree": 0, "disagree": 1, "too_close_to_tell": 1}, "on_each_pair's_order": {"agree": 1, "disagree": 0}}, "HSE06-D3(BJ) against r²SCAN+rVV10": {"on_each_member's_sign": {"agree": 2, "disagree": 0}, "on_each_pair's_order": {"agree": 1, "disagree": 0}, "mean_difference": -0.05, "mean_absolute_difference_as_percent_of_the_mean_size": 24.4, "mean_absolute_difference_in_changes_between_members_as_percent_of_their_mean_size": 0.0}, "rev-vdW-DF2 against r²SCAN+rVV10": {"on_each_member's_sign": {"agree": 2, "disagree": 0}, "on_each_pair's_order": {"agree": 1, "disagree": 0}, "mean_difference": -0.01, "mean_absolute_difference_as_percent_of_the_mean_size": 4.9, "mean_absolute_difference_in_changes_between_members_as_percent_of_their_mean_size": 0.0}, "RPBE against r²SCAN+rVV10": {"on_each_member's_sign": {"agree": 0, "disagree": 1, "too_close_to_tell": 1}, "on_each_pair's_order": {"agree": 1, "disagree": 0}, "mean_difference": 0.215, "mean_absolute_difference_as_percent_of_the_mean_size": 104.9, "mean_absolute_difference_in_changes_between_members_as_percent_of_their_mean_size": 33.3}}}, {"quantity": "the reaction energy, in eV", "methods_and_checks": [{"for": ["Br"], "about": "Plane-wave PAW DFT on slabs in VASP 6.6.1, with no zero-point terms. A learned potential proposed the structures, r²SCAN+rVV10 converged them, and any other method is a single point on those. Where 17 saddles from the same search were set against experiments, mostly for small molecules on silicon and metals, r²SCAN+rVV10's energy from the gas was off by 0.38 eV on average (70% of their mean size), and too low in 16. Against seven measured activation energies of eliminations from silanes, halodisilanes and germanes in the gas, r²SCAN+rVV10 with zero-point terms was off by 0.18 eV on average (8%), and missed our mark on the changes between like reactions (0.28 eV off, or about 100% of their mean size). On those molecules ωB97M-V (7%) and CCSD(T) (5%) met our marks. The highest step of one atom's removal didn't predict the measured activation energies of eight whole etches of Si and SiO₂, and missed our mark. Three of those, all by halogens or their atoms, had a stage for which no path to a stable product was found, and the other five were off by 0.8 eV on average (about 80%). These checks, and any counts of repeated searches, are from calculations in our DFT code, another code. The quickest 26 of 28 steps that were searched afresh in both codes had the same sort of outcome, though in one a search found only a part of the path. Their r²SCAN+rVV10 barriers and other energies differed by a mean 0.018 eV (under 2%), and by at most 0.05 eV but for two reaction energies (0.13 and 0.28 eV), whose searches probably found different products. The other 2 weren't compared. RPBE has no dispersion term, so can put a state that dispersion binds, as it does a large adsorbed molecule, far too high. The methods' agreement is therefore also counted without it."}, {"for": ["H"], "about": "Plane-wave PAW DFT on slabs in VASP 6.6.1, with no zero-point terms. A learned potential proposed the structures, r²SCAN+rVV10 converged them, and any other method is a single point on those. Where 17 saddles from the same search were set against experiments, mostly for small molecules on silicon and metals, r²SCAN+rVV10's energy from the gas was off by 0.38 eV on average (70% of their mean size), and too low in 16. Against seven measured activation energies of eliminations from silanes, halodisilanes and germanes in the gas, r²SCAN+rVV10 with zero-point terms was off by 0.18 eV on average (8%), and missed our mark on the changes between like reactions (0.28 eV off, or about 100% of their mean size). On those molecules ωB97M-V (7%) and CCSD(T) (5%) met our marks. The highest step of one atom's removal didn't predict the measured activation energies of eight whole etches of Si and SiO₂, and missed our mark. Three of those, all by halogens or their atoms, had a stage for which no path to a stable product was found, and the other five were off by 0.8 eV on average (about 80%). These checks, and any counts of repeated searches, are from calculations in our DFT code, another code. The quickest 26 of 28 steps that were searched afresh in both codes had the same sort of outcome, though in one a search found only a part of the path. Their r²SCAN+rVV10 barriers and other energies differed by a mean 0.018 eV (under 2%), and by at most 0.05 eV but for two reaction energies (0.13 and 0.28 eV), whose searches probably found different products. The other 2 weren't compared. RPBE has no dispersion term, so can put a state that dispersion binds, as it does a large adsorbed molecule, far too high. The methods' agreement is therefore also counted without it. A value “on a cluster” is a hybrid's on the slab, corrected to the named method on a cluster that is cut from it, and so isn't independent of that hybrid's."}], "members": [{"member": "Br", "r²SCAN+rVV10": 1.09, "HSE06-D3(BJ)": 1.04, "rev-vdW-DF2": 1.02, "RPBE": 1.65}, {"member": "H", "r²SCAN+rVV10": 0.26, "HSE06-D3(BJ)": 0.19, "rev-vdW-DF2": 0.26, "RPBE": 0.85, "ωB97M-V on a cluster": 0.18}], "agreement": {"margin": 0.03, "all methods but RPBE and ωB97M-V on a cluster": {"on_each_member's_sign": {"agree": 2, "disagree": 0}, "on_each_pair's_order": {"agree": 1, "disagree": 0}}, "all methods": {"on_each_member's_sign": {"agree": 2, "disagree": 0}, "on_each_pair's_order": {"agree": 1, "disagree": 0}}, "HSE06-D3(BJ) against r²SCAN+rVV10": {"on_each_member's_sign": {"agree": 2, "disagree": 0}, "on_each_pair's_order": {"agree": 1, "disagree": 0}, "mean_difference": -0.06, "mean_absolute_difference_as_percent_of_the_mean_size": 8.9, "mean_absolute_difference_in_changes_between_members_as_percent_of_their_mean_size": 2.4}, "rev-vdW-DF2 against r²SCAN+rVV10": {"on_each_member's_sign": {"agree": 2, "disagree": 0}, "on_each_pair's_order": {"agree": 1, "disagree": 0}, "mean_difference": -0.035, "mean_absolute_difference_as_percent_of_the_mean_size": 5.2, "mean_absolute_difference_in_changes_between_members_as_percent_of_their_mean_size": 8.4}, "RPBE against r²SCAN+rVV10": {"on_each_member's_sign": {"agree": 2, "disagree": 0}, "on_each_pair's_order": {"agree": 1, "disagree": 0}, "mean_difference": 0.575, "mean_absolute_difference_as_percent_of_the_mean_size": 85.2, "mean_absolute_difference_in_changes_between_members_as_percent_of_their_mean_size": 3.6}}}]}